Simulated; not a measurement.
{"title": "A matched pair for the selective deposition of Ru: Ru(EtCp)₂, with PhNMe₂ as the inhibitor, on Ru(0001) and on Si₃N₄", "precursor": "Ru(EtCp)₂ [bis(ethylcyclopentadienyl)ruthenium]", "inhibitor": "PhNMe₂ [N,N-dimethylaniline]", "co-reactant": "H₂ [hydrogen]", "series": ["Selective deposition: Ru(EtCp)₂ [bis(ethylcyclopentadienyl)ruthenium], after each inhibitor, on two surfaces. The first is bare Ru(0001), and the second is amorphous Si₃N₄ with 4.3 NH₂ and 4.3 NH per nm²"], "method": "Plane-wave PAW DFT, on periodic slabs. Learned potentials quenched any glass and proposed the poses and paths, and r²SCAN+rVV10 refined the lowest, so it gives the structures, bond lengths and charges. The other functionals' energies are single points on those structures, with hybrids only where the slab has a gap. A lower pose or path may exist, and only a few sorts of first reaction were searched. On a layer those were up to three sorts at what is left of the surface, and one attack on the inhibitor.", "known_errors": "Such calculations failed our test of whether they predict a measured selectivity. A kinetic rule, which we fixed beforehand, turned their energies into a call of growth on one surface, on the other, or with no selectivity. It was right for 22 of 50 published cases (44%), where always saying “no selectivity” is right for 25. Of the 25 selective cases it got 6 and had 3 backwards, and it called 9 of the other 25 selective. Where all the functionals agreed it was right for 19 of 38. On 24 further cases it got 11, as does that same guess. This tests the slabs, the energies and that rule together, and says nothing of any one energy's accuracy. The simpler comparisons of rates that are given here weren't tested themselves, and neither they nor the methods' agreement should be read as a forecast of whether or where a film grows. Each surface is one small, ideal patch, which is taken to stay as it is. A rate is that of the most reactive site that was found, however scarce, so a face with few such sites can seem as reactive as one with many. Steps, grain boundaries, dirt, later reactions, the precursor's decomposition in the gas and the growth of nuclei are left out, so a ratio of first steps' rates isn't a film's selectivity. This method's transition states missed our check against measurements: r²SCAN+rVV10 put 18 of 19, mostly of small molecules on silicon and metals, lower against the gas than experiments do, and was off by 0.38 eV on average (76% of their mean size, or 3.7 decades in a rate at 250 °C), and rev-vdW-DF2 by 0.30 eV (59%). A second check judged r²SCAN+rVV10's mean errors by pass marks that we fixed beforehand. Its measurements are mostly of small molecules, and its desorptions mostly of weakly bound ones, near 200 K. The 55 free-energy barriers to desorption from metals were 22% off, mostly too high, which passes, but is no better than guessing one value for all (rev-vdW-DF2 was 30% off, mostly too low, and misses). Without Au and Ag r²SCAN+rVV10's error is 32%, which would miss. The 31 on bare oxides and graphite were 18% off, which passes (rev-vdW-DF2 was 29% off, and misses). The 20 prefactors of desorption were 1.5 decades off, mostly too high, which only just passes, but is no better than guessing one value for all. The 16 free-energy barriers to a first reaction on metals were 26% off, mostly too low, which misses (rev-vdW-DF2 was 26% off, mostly too low, and misses). The 14 free-energy barriers to a layer's decomposition on metals were 51% off, mostly too high, which misses, and is no better than guessing one value for all (rev-vdW-DF2 was 50% off, and misses). The worst was four times too high, in a perfect layer that left its fragments no free site, and 3 more layers gave no value. The 10 chances that a precursor reacts at a collision were 4.2 decades off, too high in 8, which misses, and is no better than guessing one value for all (rev-vdW-DF2 was 4.0 decades off, too high in 8, and misses). About half of those references are our estimates from the dose that saturates a face, whereas the calculation is for its best site. The 12 chances that H₂ or CH₄ reacts at a collision with a metal were 1.6 decades off, too high in 12, which passes (rev-vdW-DF2 was 1.0 decades off, too high in 10, and passes). The 43 full layers' densities were 27% off, which misses. On metals the outcome was right for 42 of 43 molecules that react on heating, and 18 of 27 that leave whole, which misses. Another 5 of its slowest cases hadn't ended. No rate was checked for a precursor of Mo, Ru or Hf, on a native oxide, or for any precursor on a layer. The Si₃N₄ slab isn't in its lowest form. The values here count from the slab as it was prepared, unless they say otherwise.", "definitions": "Energies are electronic ones, in eV, with no zero-point term. A binding energy, a top and a reaction energy count from the surface and the molecule apart, and are negative where they lie lower. A reaction's top is its highest saddle, or what stands in for one, and its products may lie higher still. Its barrier is that top above the whole molecule's bound state, as it's given. No barrier was searched between that state and the gas or a path's start, so the desorption barrier is taken as the binding's size. A reaction's values are those of the site where its path was followed, and its product may lie lower at another. A table of the fastest reaction's rates takes each method's own fastest at each temperature. But on a layer each reaction's way in from the gas was followed too, and gives the top where it's the harder step. A layer's loss counts from the intact layer, with any co-reactant apart. It's that of one of the better-held molecules, so a weaker one may go sooner, and the last ones later. A method that has no value for it is given r²SCAN+rVV10's in the fates. Those and the uptakes are a freshly dosed layer's, before any co-reactant. A star marks what is bound to the surface, and ·H a molecule or ligand that has taken up a hydrogen.", "rates": {"about": "Rates are by transition-state theory, from each named method's energies on r²SCAN+rVV10's structures, with a value for each temperature. The spread is the range of the methods' logarithms. rev-vdW-DF2 and optB88-vdW are close kin, so their agreement shows little. Gases are ideal, with their translation, rigid rotation, symmetry number and spin. Calculated vibrations are r²SCAN+rVV10's harmonic ones, of the whole molecule and of the surface's light atoms that it engages. A small imaginary one counts as real, and any under 50 cm⁻¹ is raised to that. Estimated vibrations come from a rule of ours, which turns a gas's rigid motions into soft vibrations and is fitted to calculated ones, so their prefactors are only typical ones. On 919 calculated states, most of them outside that fit, it misses the free energy's thermal part by 12% on average (about 13-fold in a rate at 280 °C), and by far more with bulky ligands, so it's shifted to match a like calculated state where there is one. For a bulky precursor that is bonded or reacting on an insulator's layer, that shift instead comes from fits of ours to how tightly its structure is held, made on about 4,000 calculated states. With each face left out in turn, they miss those states' thermal part by 5% on average (about threefold in a rate at 250 °C). They're less sure in the most crowded states, and at a top that is no saddle. On a conductor's layer the same fits are used, and are less sure, since they were made on insulators. They're corrected there by half of their mean miss on the clean face, for that precursor or else for others. Every site is taken to cover 0.2 nm², to match the calculated one, to ignore its neighbours and to trap each molecule that strikes it while it's empty. Desorption follows from that by detailed balance. “At once” marks a constant over kT/h, about 10¹³ s⁻¹, where this theory fails and no spread is given. A reaction's rate is how fast an unreacted site is converted for good, if that were its only reaction. A product can fall back until its by-product leaves, or until a further step uses it up, which is assumed to take a second. Only the time that a site spends unreacted is counted, so a rate can exceed that step's. A reaction with no barrier, whose product lies below the bound molecule, is taken straight from the gas, with no wait as that molecule, so its rate is an upper limit. A layer's group that leaves as a molecule counts as lost only once it's in the gas. An H atom that splits off an arriving molecule on a metal is assumed not to return. The rate includes the wait for a molecule, so it can't exceed the collisions, and methods that all reach that limit may still differ on the barrier. Tunnelling, other conformers and a weakly bound molecule's free gliding are left out, so the spread isn't the whole error. These are single steps on an ideal face, and not rates of growth.", "celsius": [150, 250, 350], "pressures_Pa": {"precursor": 10, "inhibitor": 100, "co-reactant": 100}}, "surfaces": {"Ru(0001)": {"is": "bare Ru(0001)", "work_function_eV": {"r²SCAN+rVV10": 5.15}}, "Si₃N₄": {"is": "amorphous Si₃N₄ with 4.3 NH₂ and 4.3 NH per nm²", "note": "This is one patch of 1.2 nm² of one glass, whose sites differ from each other and from other patches'. Its top has tetrahedra that share an edge, which may be unusually reactive.", "slab's_band_edges_from_the_vacuum_eV": {"r²SCAN+rVV10": {"highest_filled": -4.53, "lowest_empty": -0.76}, "HSE06-D3(BJ)": {"highest_filled": -5.15, "lowest_empty": -0.75}}}}, "precursor_on_the_clean_surfaces": {"Ru(0001)": {"cell": "1.01 nm², 64 atoms before the gas, 3×3 k-points and 510 eV", "doubts": ["Some of these results are doubtful; see the notes after them."], "whole_molecule": {"held_by": "3 bonds between its Ru and the face's Ru and 5 bonds between its C and the face's Ru", "shortest_distances_Å": {"its Ru to the face's Ru": 2.56, "its C to the face's Ru": 2.14}, "its_most_stretched_bond": "Ru–C, by 114%", "bader_charge_of_the_bound_molecule_e": -0.38, "binding_energy_eV": {"r²SCAN+rVV10": -3.15, "rev-vdW-DF2": -2.7, "optB88-vdW": -2.62, "spread": "0.53 eV (17%)"}, "vibrations": "calculated", "desorption": {"log10_prefactor_per_second_at_250_C": 18.1, "log10_rate_constant_per_second": {"r²SCAN+rVV10": [-20.3, -13.0, -8.0], "rev-vdW-DF2": [-15.0, -8.6, -4.3], "optB88-vdW": [-14.0, -7.9, -3.7], "spread": [6.3, 5.1, 4.3]}}}, "fastest_reaction_by_r²SCAN+rVV10_at_250_C": {"equation": "Ru(EtCp)₂ → C₁₄H₁₇Ru* + H*, by C–H scission", "doubts": ["Its top is the highest structure on the lowest way through all that DFT's search calculated, and may be no true saddle.", "Some of these results are doubtful; see the notes after them."], "sort": "scission of one of its C–H bonds", "lengths_at_its_top_Å": {"C–H, parting": 1.44}, "bader_charge_of_the_gas's_atoms_at_its_end_e": -0.59, "reaction_energy_eV": {"r²SCAN+rVV10": -3.94, "rev-vdW-DF2": -3.44, "optB88-vdW": -3.31, "spread": "0.63 eV (16%)"}, "vibrations": "calculated", "log10_prefactor_per_second_at_250_C": 13.0, "notes_on_the_results": {"doubts": ["An approximate top stands in for its transition state, so its rate is rough.", "On its path the molecule comes near its periodic image, so the values include that contact."]}}, "other_reactions": [{"equation": "Ru(EtCp)₂ → Ru(EtCp)* + EtCp*", "no_result": "DFT followed it, but its top, its product or its rate was unsound, so its values are left out. As calculated it wasn't clearly faster than those that are given, though it might be."}], "notes_on_the_results": {"doubts": ["The bound molecule comes within 2.3 Å of its periodic image, so its energy includes that contact.", "The bound molecule has a bond far longer than in the gas (Ru–C, by 114%), so it's only loosely called whole. Its binding, and the barriers that count from it, are those of a molecule that has already opened or partly come apart."]}}, "Si₃N₄": {"cell": "1.16 nm², 105 atoms before the gas, 1×1 k-points and 510 eV", "doubts": ["Some of these results are doubtful; see the notes after them."], "whole_molecule": {"held_by": "no bond or hydrogen bond, going by distances", "shortest_distances_Å": {"its H to the face's Si": 2.65}, "bader_charge_of_the_bound_molecule_e": -0.01, "binding_energy_eV": {"r²SCAN+rVV10": -0.91, "rev-vdW-DF2": -0.8, "optB88-vdW": -1.08, "HSE06-D3(BJ)": -1.05, "ωB97M-V": -1.04, "spread": "0.28 eV (31%)"}, "vibrations": "calculated", "desorption": {"log10_prefactor_per_second_at_250_C": 17.6, "log10_rate_constant_per_second": {"r²SCAN+rVV10": [8.0, 9.8, 11.0], "rev-vdW-DF2": [9.3, 10.9, 12.0], "optB88-vdW": [6.0, 8.2, 9.7], "HSE06-D3(BJ)": [6.3, 8.5, 9.9], "ωB97M-V": [6.5, 8.6, 10.0], "spread": [3.3, 2.7, 2.3]}}}, "fastest_reaction_by_r²SCAN+rVV10_at_250_C": {"equation": "N–H* + Ru(EtCp)₂ → N–Ru(EtCp)* + EtCpH", "doubts": ["Some of these results are doubtful; see the notes after them."], "sort": "exchange of its EtCp with the face's N–H", "lengths_at_its_top_Å": {"N–H, parting": 1.43, "H–C, forming": 1.29, "Ru–N, forming": 2.11}, "reaction_energy_with_the_by_product_in_the_gas_eV": {"r²SCAN+rVV10": 1.74, "rev-vdW-DF2": 1.67, "optB88-vdW": 1.47, "HSE06-D3(BJ)": 1.69, "ωB97M-V": 1.82, "spread": "0.35 eV (20%)"}, "desorption_barrier_of_the_by_product_eV": {"r²SCAN+rVV10": 0.66, "rev-vdW-DF2": 0.56, "optB88-vdW": 0.74, "HSE06-D3(BJ)": 0.54, "ωB97M-V": 0.48, "spread": "0.26 eV (39%)"}, "vibrations": "calculated", "log10_prefactor_per_second_at_250_C": 12.3, "notes_on_the_results": {"doubts": ["A stretch of its way has no located saddle, and a higher one may lie there.", "A path with a saddle 0.18 eV lower was passed over, for its poorer product or its other stages."]}}, "notes_on_the_results": {"doubts": ["The bound molecule comes within 2.7 Å of its periodic image, so its energy includes that contact."]}}}, "inhibitor_on_the_clean_surfaces": {"Ru(0001)": {"cell": "1.01 nm², 64 atoms before the gas, 3×3 k-points and 510 eV", "whole_molecule": {"held_by": "3 bonds between its C and the face's Ru and 1 bond between its N and the face's Ru", "shortest_distances_Å": {"its C to the face's Ru": 2.15, "its N to the face's Ru": 2.27}, "its_most_stretched_bond": "C–C, by 4%", "bader_charge_of_the_bound_molecule_e": -0.35, "binding_energy_eV": {"r²SCAN+rVV10": -3.63, "rev-vdW-DF2": -3.11, "optB88-vdW": -2.86, "spread": "0.77 eV (21%)"}, "vibrations": "calculated", "desorption": {"log10_prefactor_per_second_at_250_C": 20.0, "log10_rate_constant_per_second": {"r²SCAN+rVV10": [-23.2, -14.9, -9.3], "rev-vdW-DF2": [-17.1, -9.9, -5.2], "optB88-vdW": [-14.1, -7.5, -3.1], "spread": [9.1, 7.4, 6.2]}}}, "fastest_reaction_by_r²SCAN+rVV10_at_250_C": {"equation": "PhNMe₂ → C₈H₁₀N* + H*, by C–H scission", "doubts": ["Some of these results are doubtful; see the notes after them."], "sort": "scission of one of its C–H bonds", "lengths_at_its_top_Å": {"C–H, parting": 1.44}, "bader_charge_of_the_gas's_atoms_at_its_end_e": -0.87, "reaction_energy_eV": {"r²SCAN+rVV10": -3.85, "rev-vdW-DF2": -3.3, "optB88-vdW": -2.95, "spread": "0.90 eV (23%)"}, "vibrations": "calculated", "log10_prefactor_per_second_at_250_C": 12.9, "notes_on_the_results": {"doubts": ["By r²SCAN+rVV10 at 250 °C its H could return within a second, so its rate holds only if that H is carried off."]}}}, "Si₃N₄": {"cell": "1.16 nm², 105 atoms before the gas, 1×1 k-points and 510 eV", "whole_molecule": {"held_by": "no bond or hydrogen bond, going by distances", "shortest_distances_Å": {"its H to the face's H": 2.02}, "bader_charge_of_the_bound_molecule_e": -0.02, "binding_energy_eV": {"r²SCAN+rVV10": -0.8, "rev-vdW-DF2": -0.71, "optB88-vdW": -0.93, "HSE06-D3(BJ)": -0.9, "ωB97M-V": -0.9, "spread": "0.22 eV (28%)"}, "vibrations": "calculated", "desorption": {"log10_prefactor_per_second_at_250_C": 17.5, "log10_rate_constant_per_second": {"r²SCAN+rVV10": [9.3, 10.9, 11.9], "rev-vdW-DF2": [10.3, 11.7, 12.6], "optB88-vdW": [7.7, 9.6, 10.8], "HSE06-D3(BJ)": [8.1, 9.9, 11.1], "ωB97M-V": [8.1, 9.9, 11.1], "spread": [2.6, 2.1, 1.8]}}}, "reactions": "None was found, of the sorts that are searched."}}, "inhibitor_layers": {"Ru(0001)": {"form": "a layer of C₈H₁₀N from PhNMe₂, held by C–Ru and N–Ru bonds (PhNMe₂ → C₈H₁₀N* + ½ H₂)", "molecules_in_the_cell": 3, "molecules_per_nm2": 1.9, "height_Å": 4.2, "bonds_to_the_face": {"N–Ru": {"for_each_molecule": 1.0, "mean_Å": 2.25}, "C–Ru": {"for_each_molecule": 7.0, "mean_Å": 2.24}}, "share_of_the_face_hidden_from_above": 0.9, "widest_opening_from_above_Å": 1.9, "widest_opening_with_one_missing_Å": 6.9, "energy_of_adding_the_first_eV": {"r²SCAN+rVV10": -3.36, "rev-vdW-DF2": -2.94, "optB88-vdW": -2.65, "spread": "0.71 eV (21%)"}, "loss_by_H₂": {"equation": "C₈H₁₀N* + H₂ → PhNMe₂ + H*", "doubts": ["Some of these results are doubtful; see the notes after them."], "note": "In r²SCAN+rVV10 its top is crossed far faster than this, and the rate is set by the escape of what leaves.", "reaction_energy_with_the_by_product_adsorbed_eV": {"r²SCAN+rVV10": -0.85, "rev-vdW-DF2": -0.67, "optB88-vdW": -0.64, "spread": "0.21 eV (25%)"}, "reaction_energy_with_the_by_product_in_the_gas_eV": {"r²SCAN+rVV10": 1.66, "rev-vdW-DF2": 1.42, "optB88-vdW": 1.28, "spread": "0.38 eV (23%)"}, "vibrations": "calculated", "log10_rate_per_molecule_per_second": {"r²SCAN+rVV10": [-13.0, -6.9, -3.9], "rev-vdW-DF2": [-8.2, -4.3, -1.9], "optB88-vdW": [-6.3, -3.0, -0.9], "spread": [6.7, 3.9, 3.0]}, "notes_on_the_results": {"doubts": ["Its saddle is very loose, or another motion's.", "The layer is crowded, in that its weakest molecule gains 1.3 eV less than a lone one in r²SCAN+rVV10. Any one molecule's loss can relieve that, so a fast loss may only thin the layer."]}}}, "Si₃N₄": {"no_layer": "No layer was built, since by r²SCAN+rVV10 the whole molecule leaves within a second even at 100 °C, and no reaction that was found would leave a lasting product within an hour at 1 kPa and up to 400 °C."}}, "precursor_on_a_full_layer": {"Ru(0001)": {"cell": "1.57 nm², with 157 atoms in the slab and its layer, 2×2 k-points and a cutoff of 510 eV", "not_searched": ["The clean face's reaction Ru(EtCp)₂ → Ru(EtCp)* + EtCp* wasn't searched here."], "whole_molecule": {"held_by": "no bond or hydrogen bond, going by distances", "shortest_distances_Å": {"its C to an inhibitor's H": 2.57}, "height_of_its_Ru_above_the_undisturbed_layer's_highest_heavy_atom_Å": 2.6, "bader_charge_of_the_bound_molecule_e": -0.01, "binding_energy_eV": {"r²SCAN+rVV10": -0.89, "rev-vdW-DF2": -0.73, "optB88-vdW": -0.98, "spread": "0.25 eV (28%)"}, "vibrations": "estimated", "desorption": {"log10_prefactor_per_second_at_250_C": 18.2, "log10_rate_constant_per_second": {"r²SCAN+rVV10": [8.9, 10.7, 11.9], "rev-vdW-DF2": [10.8, 12.3, "at once"], "optB88-vdW": [7.9, 9.9, 11.2], "spread": [2.9, 2.4, null]}}}, "fastest_reaction_by_r²SCAN+rVV10_at_250_C": {"equation": "Ru(EtCp)₂ → C₁₄H₁₇Ru* + H*, by C–H scission", "doubts": ["Some of these results are doubtful; see the notes after them."], "sort": "scission of one of its C–H bonds", "lengths_at_its_top_Å": {"C–H, parting": 1.66}, "reaction_energy_eV": {"r²SCAN+rVV10": 0.44, "rev-vdW-DF2": 0.66, "optB88-vdW": 0.54, "spread": "0.22 eV (50%)"}, "vibrations": "estimated", "log10_prefactor_per_second_at_250_C": 12.3, "notes_on_the_results": {"doubts": ["By r²SCAN+rVV10 at 250 °C its H could return within a second, so its rate holds only if that H is carried off."]}}}}, "precursor_on_a_layer_with_one_molecule_missing": {"Ru(0001)": {"cell": "1.57 nm², with 138 atoms in the slab and its layer, 2×2 k-points and a cutoff of 510 eV", "not_searched": ["No further reaction was searched, since in the learned potential the precursor reacts freely with the face itself."], "whole_molecule": {"held_by": "no bond or hydrogen bond, going by distances", "shortest_distances_Å": {"its C to the face's Ru": 2.76}, "height_of_its_Ru_above_the_undisturbed_layer's_highest_heavy_atom_Å": 1.4, "bader_charge_of_the_bound_molecule_e": -0.07, "binding_energy_eV": {"r²SCAN+rVV10": -1.16, "rev-vdW-DF2": -0.88, "optB88-vdW": -1.12, "spread": "0.28 eV (24%)"}, "vibrations": "estimated", "desorption": {"log10_prefactor_per_second_at_250_C": 18.2, "log10_rate_constant_per_second": {"r²SCAN+rVV10": [5.8, 8.2, 9.8], "rev-vdW-DF2": [9.1, 10.9, 12.1], "optB88-vdW": [6.2, 8.5, 10.1], "spread": [3.3, 2.7, 2.3]}}}, "other_reactions": [{"equation": "Ru(EtCp)₂ → its products* (C–H parted)", "doubts": ["Some of these results are doubtful; see the notes after them."], "r²SCAN+rVV10": {"reaction_energy_eV": -1.53}, "notes_on_the_results": {"doubts": ["No barrier was found.", "At 250 °C its product mostly falls back.", "That nothing hinders its way from the gas is the learned potential's finding alone."]}}]}}, "comparison": {"about": "These are calculated steps on ideal slabs, and no forecast of whether or where a film grows, even where the methods agree. A rule that we built on such steps called 22 of 50 published cases of selective deposition rightly (44%), where always saying “no selectivity” gets 25. What follows comes from the same states as the rates above. The precursor's uptake is how often an empty site gains it for at least a second. Where the bound molecule stays that long, every collision is assumed to count, less any that a calculated saddle before that state turns back. Otherwise it's the collisions times the chance of its likeliest reaction that leaves its central atom there. It has a range where a product can fall back or carry that atom off, or where the whole molecule, if it ignored its neighbours, would fill most sites but leaves within a second, as the further step that uses that state up takes a second or no time. Where r²SCAN+rVV10 has a by-product leave within that second, its calculated exit is the further step, and gives no range. By our own criterion the inhibitor stays where a lone molecule takes the layer's form within 100 s at 100 Pa, and then can't return to the gas within a second. A form that loses an H to a metal, or an acidic one to a bare metallic nitride's N or a metal's adsorbed O (whose hop to the metal is assumed), stays instead unless it's over 0.2 eV uphill in free energy, with that H adsorbed or gone as H₂ at 0.1 Pa, and always where we lack the H's energy. The layer is then taken to be complete, unless heat removes one of its molecules, or takes one over the top of a scission on a metal (other than a β hydrogen's), within a second, which may only thin it, and the precursor then has no rate. Nor has it where a form that wouldn't last crosses such a top, or loses one of two fragments other than H, sooner than it returns to the gas. Otherwise, where no form stays the surface is taken to be clean, though a few molecules may still break there, and where only another form does, whose layer wasn't calculated, the precursor has no rate. A layer is full by our own cut-off on what a further molecule gains, and a missing molecule's site is as it was before the inhibitor came. Further bonds, cross-links and reactions of a molecule's leftover ligands are left out, and only a few sorts of loss were searched. A form that has given off a by-product is assumed not to return, though on a hydroxylated oxide it might, by taking a neighbouring OH's proton.", "the_inhibitor's_fate": {"Ru(0001)": {"note": "These leave out its decomposition, which has no calculated rate.", "r²SCAN+rVV10": ["stays unless it decomposes", "stays unless it decomposes", "stays unless it decomposes"], "rev-vdW-DF2": ["stays unless it decomposes", "stays unless it decomposes", "stays unless it decomposes"], "optB88-vdW": ["stays unless it decomposes", "stays unless it decomposes", "stays unless it decomposes"]}, "Si₃N₄": {"r²SCAN+rVV10": ["doesn't stay", "doesn't stay", "doesn't stay"], "rev-vdW-DF2": ["doesn't stay", "doesn't stay", "doesn't stay"], "optB88-vdW": ["doesn't stay", "doesn't stay", "doesn't stay"], "HSE06-D3(BJ)": ["doesn't stay", "doesn't stay", "doesn't stay"], "ωB97M-V": ["doesn't stay", "doesn't stay", "doesn't stay"]}}, "log10_of_the_precursor's_uptake_on_Ru(0001)_over_that_on_Si₃N₄": {"without the inhibitor": {"r²SCAN+rVV10": [24.2, 20.6, 18.1], "rev-vdW-DF2": [24.3, 20.7, 18.2], "optB88-vdW": [20.4, 17.5, 15.5], "spread": [3.9, 3.2, 2.7]}}, "at_250_C": {"the inhibitor": "By r²SCAN+rVV10, on Ru(0001) the inhibitor stays unless it decomposes, and on Si₃N₄ it doesn't stay. On Ru(0001) no rate is given for the layer's loss by heat. The film's own surface is like Ru(0001), so in this model further doses of the inhibitor would fare on the film as they do there.", "without the inhibitor": "By r²SCAN+rVV10, on Ru(0001) the precursor binds by 3.2 eV and stays, and is assumed to be taken up at every collision, which is an upper limit, as any barrier on its way in is left out. On Ru(0001) its bound state already has a bond far longer than in the gas, and so is partly reacted. On Si₃N₄ the precursor is taken up by reacting (N–H* + Ru(EtCp)₂ → N–Ru(EtCp)* + EtCpH), at under 10^-10 s⁻¹. On Si₃N₄ part of that reaction's way has no calculated top, so the rate may be too high. On Si₃N₄ that reaction may have an easier way than the one that is given, so the rate may be too low. Its calculated uptake is at least tenfold faster on Ru(0001) by all 3 methods."}}, "run_times": {"about": "Measured hours of all the calculations that this pair draws on, most of which other records share. A card is a GPU.", "programs": ["dft", "dft", "PET-MAD-S 1.6.0", "simple-dftd3 1.7"], "r²SCAN+rVV10": {"core_hours": 2223.78, "card_hours": 0.31}, "rev-vdW-DF2": {"core_hours": 163.01}, "optB88-vdW": {"core_hours": 187.04}, "HSE06-D3(BJ)": {"core_hours": 0.07, "card_hours": 0.04}, "ωB97M-V": {"core_hours": 0.19, "card_hours": 0.07}, "searches, and other runs": {"core_hours": 396.68, "card_hours": 0.14}}}